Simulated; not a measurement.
{"formula": "RaHAt", "space_group": "P4/nmm", "property": "spin–orbit splittings at the band edges", "method": {"name": "r²SCAN with spin–orbit coupling", "program": "dft", "known_error": "In our tests on 11 semiconductors with no atom heavier than tellurium, r²SCAN's split-off energies were typically 5% under the measured ones (in Carrier and Wei, arXiv:cond-mat/0403409), while its gaps are usually too narrow, and its spin splittings have had only one test against measurement (Sakano et al., arXiv:1205.3005)."}, "notes": ["The bands, and so the gap, were made self-consistent with spin–orbit coupling, with no atom moved.", "The crystal has an inversion, which with time reversal keeps every level twofold, so no band's spins are split.", "The remaining notes are on the crystal's structure and ground state.", "Nearly all the compounds of At and Ra from which the hull is built are copies of like elements' compounds, so a missing competing phase is likelier than usual.", "Spin–orbit coupling, left out unless a result names it, is strong in At. In our r²SCAN tests it raised four astatides' formation energies by 0.2 eV per At atom, lowered KAtF₄'s by as much, and narrowed the astatides' gaps by up to 0.9 eV.", "The gap in r²SCAN+rVV10 is typically 20 to 30% too narrow, by our tests.", "With spin–orbit coupling a gap in r²SCAN+rVV10 is usually too narrow, so it needn't be nearer the real one than the gap without."], "values": {"r²SCAN_gap_without_the_coupling_eV": 3.28, "r²SCAN_gap_with_the_coupling_eV": 2.75, "valence_top_at": "Z", "conduction_bottom_at": "Z", "valence_spin_splitting_meV": 0, "valence_spin_splitting_coefficient_α_eV_Å": 0, "conduction_spin_splitting_meV": 0, "conduction_spin_splitting_coefficient_α_eV_Å": 0}, "structure": {"origin_choice": 2, "cell": {"a": 4.925, "c": 7.991}, "sites": [["Ra", "2c", 0.25, 0.25, 0.1682], ["H", "2a", 0.75, 0.25, 0], ["At", "2c", 0.25, 0.25, 0.6574]], "relaxed_in": "r²SCAN+rVV10", "starting_structure": "a guess, made by putting other elements into another crystal's structure, with its cell estimated from like compounds, by learned potentials and a fit to DFT's volumes"}, "ground_state": {"method": "r²SCAN+rVV10", "program": "dft", "energy_above_hull_meV_per_atom": 0, "magnetic_order": "none"}, "notes_on_the_results": {"notes": ["Without the coupling, neither edge is a threefold level that lies clear of the other bands, so no split-off energy is given."]}, "run_times": {"this_property": ["r²SCAN single point, 2 runs (6 atoms): 7 s (75 k-points) and 19 s (192 k-points) on 4 vCPUs (Intel Xeon).", "r²SCAN single point with band energies, 2 runs (6 atoms, 75 k-points): 13 s (bands at 16 k-points) and 16 s (bands at 60 k-points) on 4 vCPUs (Intel Xeon).", "r²SCAN+SOC single point with band energies (6 atoms, 75 k-points, with a search for the band edges over many further k-points): 65 s on 16 vCPUs (Intel Xeon).", "Together these used 21 vCPU-minutes."]}}